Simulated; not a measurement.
{"formula": "Sr2Pt4InSn3", "space_group": "P-4m2", "property": "relaxed structure and formation energy", "method": {"name": "r²SCAN", "program": "our DFT code", "known_error": "On alloys and other crystals with few anions or none in our tests, it missed measured formation enthalpies by 0.05 eV per atom and volumes by 1.5% on average. Its competing phases and elements may have used any of our builds. Put on one zero, their energies agreed within 0.13 meV per atom in nine of ten, but about one magnetic run in fifty ended in another state."}, "notes": ["A learned potential took the relaxation's first steps, and DFT finished it. No distortion of lower symmetry was looked for, except any that an order of spins or orbitals brings, so the crystal may be unstable against one.", "The values with spin–orbit coupling rest on a further run, with no atom moved. All the others leave it out. In our tests on six compounds, our DFT code and VASP differed by 0.01 eV per atom on average in the coupling's effect on the formation energy.", "The hull is built from a list of measured and predicted phases of these elements, in the same method. Most of those were relaxed by a learned potential and then loosely by DFT, which in a few left the potential's cell as it was.", "In our tests the cohesive energies of 22 transition metals missed by 0.4 eV per atom on average, and a compound carries its elements' errors in proportion.", "The states at the Fermi level are averaged over about 0.1 eV.", "A label such as Pt1 counts that element's sites, in the structure's order.", "The formation energy is relative to fcc Sr (ferromagnetic in r²SCAN, unlike the real metal; the moments lower that metal by about 8 meV per Sr atom), fcc Pt, tetragonal In and grey Sn.", "Our list of phases has no other structure of this formula, so none was compared.", "r²SCAN puts grey tin, the reference for Sn, about 0.1 eV per atom too far below white tin, the metal (against the real difference in Mehl et al., arXiv:2010.07168). So a metal's formation energy can be about 0.1 eV too high for each Sn atom, as our fit to measured intermetallics also finds, with a wide scatter. That changes its energy above the hull only where elemental Sn is a competing phase."], "values": {"formation_energy_eV_per_atom": -0.85, "energy_above_hull_meV_per_atom": 7, "cohesive_energy_eV_per_atom": 4.7, "band_gap_eV": 0.0, "states_at_fermi_level_per_eV_per_atom": 0.5, "unenhanced_sommerfeld_coefficient_mJ_per_K2_per_mol_of_atoms": 1.19, "density_g_per_cm3": 10.22, "volume_Å3_per_atom": 23.19, "magnetic_order": "none", "formation_energy_with_spin_orbit_eV_per_atom": -0.819, "band_gap_with_spin_orbit_eV": 0.0, "states_at_fermi_level_with_spin_orbit_per_eV_per_atom": 0.51, "dimensions_of_bonding": 3, "is_polar": false, "nearest_neighbours_Å": {"Pt–Sn": 2.63, "Pt–In": 2.72, "Sr–Pt": 3.49}, "neighbours": {"Sr": "8 Pt (4 at 3.49 and 4 at 3.55 Å), 6 Sn (4 at 3.53 and 2 at 3.61 Å) and 2 In at 3.61 Å [1 more Sn at 3.93 Å]", "Pt1 and Pt2": "4 Sn at 2.67 Å, 4 Pt at 3.29 Å and 4 Sr at 3.49 Å", "Pt3": "3 Sn (1 at 2.63 and 2 at 2.72 Å), 2 In at 2.72 Å and 4 Sr at 3.55 Å", "In": "4 Pt at 2.72 Å, 4 Sn at 3.29 Å and 4 Sr at 3.61 Å [distorted cuboctahedron]", "Sn1": "4 Pt at 2.72 Å, 4 In at 3.29 Å and 4 Sr at 3.61 Å [distorted cuboctahedron]", "Sn2": "5 Pt (1 at 2.63 and 4 at 2.67 Å) and 4 Sr at 3.53 Å [1 more Sr at 3.93 Å]"}, "lowest_mixture_of_other_formulas": [{"formula": "SrPt2Sn2", "space_group": "P2_1/m", "share_of_atoms": 0.5, "formation_energy_eV_per_atom": -0.862, "structure_is_from": "OQMD"}, {"formula": "SrPt2InSn", "space_group": "P2_1/m", "share_of_atoms": 0.5, "formation_energy_eV_per_atom": -0.852, "structure_is_from": "OQMD"}], "energy_above_that_mixture_meV_per_atom": 7}, "structure": {"cell": {"a": 4.648, "c": 10.736}, "sites": [["Sr", "2g", 0, 0.5, 0.2431], ["Pt", "1a", 0, 0, 0], ["Pt", "1b", 0.5, 0.5, 0], ["Pt", "2g", 0, 0.5, 0.6312], ["In", "1c", 0.5, 0.5, 0.5], ["Sn", "1d", 0, 0, 0.5], ["Sn", "2g", 0, 0.5, 0.8766]], "relaxed_in": "r²SCAN", "before_relaxation": {"source": "a calculated one from the Alexandria database", "space_group": "P-4m2", "cell": {"a": 4.676, "c": 10.856}, "sites": [["Sr", "2g", 0, 0.5, 0.2428], ["Pt", "1a", 0, 0, 0], ["Pt", "1b", 0.5, 0.5, 0], ["Pt", "2g", 0, 0.5, 0.6319], ["In", "1c", 0.5, 0.5, 0.5], ["Sn", "1d", 0, 0, 0.5], ["Sn", "2g", 0, 0.5, 0.8761]]}}, "notes_on_the_results": {"notes": ["No lower state came from starting with parallel or opposed spins."]}, "run_times": {"relaxation_and_ground_state": ["The learned potential PET-MAD, first guess at the structure, which DFT may not use (10 atoms): 10 s on 4 vCPUs (AMD EPYC).", "Our DFT code, r²SCAN single point, 7 runs (10 atoms): from 15 s (144 k-points, light settings) to 32 s (384 k-points) on 4 vCPUs (AMD EPYC), summing to 2.6 min.", "Our DFT code, r²SCAN single point, 3 runs (20 atoms, 72 k-points, spin-polarised, light settings): 19 to 28 s each on 16 vCPUs (AMD EPYC), summing to 67 s.", "Our DFT code, r²SCAN relaxation (10 atoms, 192 k-points, 5 steps): 12 s on 16 vCPUs (AMD EPYC).", "Our DFT code, r²SCAN single point with band energies (10 atoms, 196 k-points, bands at 111 k-points): 17 s on 16 vCPUs (AMD EPYC).", "Our DFT code, r²SCAN single point with density of states (10 atoms, 147 k-points, 1,176-point k-mesh for the density of states): 15 s on 16 vCPUs (AMD EPYC).", "Our DFT code, r²SCAN+SOC single point with density of states (10 atoms, 147 k-points, 1,176-point k-mesh for the density of states): 43 s on 16 vCPUs (AMD EPYC).", "Together these used 52 vCPU-minutes."]}}